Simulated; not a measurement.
{"formula": "Ca2Au2Sn3", "space_group": "C2/m", "property": "orbital make-up of the electronic states", "method": {"name": "r²SCAN, with Löwdin's projections of the states", "program": "our DFT code", "known_error": "In our tests on 61 crystals, our DFT code and VASP agreed within 0.05 eV on a centre and 1 point on a share nine times in ten, but another choice of orbitals often changes a share by 10 to 60% of itself, and typically moves a centre by 0.1 eV, or by 0.3 for an early metal's d and 0.7 for a metal's p."}, "notes": ["Our DFT code projects the states on free atoms' orbitals, made orthogonal by Löwdin's method, and our own script averages over energy, so counts and shares are approximate.", "A shell's centre is the mean energy of the middle 80% of its filled states, over all its element's atoms, and its marks are the means around their 10% and 90% points. Its count includes its share of the bonds, so a formally empty shell has one too.", "Energies are from the Fermi level, and states are counted down to −12 eV, or −17 for Sn 5s and Sn 5p. A shell may have gaps between its marks, so its centre is a mean and needn't be a level. Weight in a distant band can pull a mark far out, and the centre too.", "Densities of states are of both spins, and are converged to about 5%, except beside narrow peaks and in dips. Those at the Fermi level are averaged over about 0.1 eV, so beside a steep edge they take in its tail.", "The rest of the states lies in shells that aren't named, such as most elements' outer s, or in no orbital, as between the atoms. Most metals' empty p shells aren't projected on, so their neighbours' counts and shares take in part of that weight.", "The empty d shell of Ca is projected on for the shares, and not for the counts.", "The d shell of Ca is wide enough to take in part of the neighbours' states, so its weight at the Fermi level can be too high.", "These states are calculated without spin–orbit coupling, which would split Au 5d and Sn 5p.", "The remaining notes are on the crystal's structure and ground state.", "r²SCAN puts grey tin, the reference for Sn, about 0.1 eV per atom too far below white tin, the metal (against the real difference in Mehl et al., arXiv:2010.07168). So a metal's formation energy can be about 0.1 eV too high for each Sn atom, as our fit to measured intermetallics also finds, with a wide scatter. That changes its energy above the hull only where elemental Sn is a competing phase."], "values": {"filled_shells": {"Au 5d": {"electrons_per_atom": 9.7, "centre_eV": -4.97, "lower_mark_eV": -5.8, "upper_mark_eV": -3.9}, "Sn 5s": {"electrons_per_atom": 1.7, "centre_eV": -7.14, "lower_mark_eV": -9.7, "upper_mark_eV": -1.9}, "Sn 5p": {"electrons_per_atom": 3.1, "centre_eV": -2.92, "lower_mark_eV": -6.8, "upper_mark_eV": -0.5}}, "states_at_the_fermi_level_per_eV_per_atom": 0.47, "mean_states_per_eV_per_atom_in_ranges_from_the_fermi_level": {"−1.5 to 0 eV": 0.48, "−0.3 to 0 eV": 0.47, "0 to 0.3 eV": 0.46, "0 to 1.5 eV": 0.37}, "shares_at_the_fermi_level_percent": {"Sn 5p": 46, "Ca 3d": 25, "Sn 5s": 7, "Au 5d": 6, "the rest": 15}, "states_at_the_fermi_level_per_eV_per_atom_of_its_element": {"Ca 3d": 0.41, "Au 5d": 0.1, "Sn 5s": 0.08, "Sn 5p": 0.5}}, "structure": {"cell": {"a": 11.025, "b": 4.379, "c": 7.752, "beta": 111.79}, "sites": [["Ca", "4i", 0.3537, 0, 0.1974], ["Au", "4i", 0.3388, 0, 0.7694], ["Sn", "2a", 0, 0, 0], ["Sn", "4i", 0.1163, 0, 0.4442]], "relaxed_in": "r²SCAN", "starting_structure": "a calculated one from the Alexandria database"}, "ground_state": {"method": "r²SCAN", "program": "our DFT code", "energy_above_hull_meV_per_atom": 133, "magnetic_order": "none"}, "notes_on_the_results": {"notes": ["Within 1.5 eV of the Fermi level the density of states, per eV and atom and averaged over about 0.1 eV, is highest (0.61) at −1.30 eV. It stays above half of that from −2.08 to +0.88 eV, which reaches beyond those 1.5 eV. Within 1.5 eV of the Fermi level it is lowest (0.27) at +1.15 eV."]}, "run_times": {"this_property": ["Our DFT code, r²SCAN single point with density of states, 2 runs (7 atoms, 405 k-points, 2,304-point k-mesh for the density of states): 59 to 73 s each on 16 vCPUs (Intel Xeon).", "Of these, the runs added for the analysis of the shells (methods run: r²SCAN) used 16 vCPU-minutes.", "Of these, the runs added for the analysis of the Fermi level (methods run: r²SCAN) used 19 vCPU-minutes.", "A calculation may also rest on runs that weren't added for it."]}}